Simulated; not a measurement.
{"material": "KTa₀.₇₅Sb₀.₂₅O₃/LaAl₀.₅Sc₀.₅O₃ on KTa₀.₇₅Sb₀.₂₅O₃(001)", "family": "junctions of perovskite oxides", "design": {"substrate": "KTa0.75Sb0.25O3", "face": "001", "first": "KTa0.75Sb0.25O3", "second": "LaAl0.5Sc0.5O3"}, "junction": "KTa₀.₇₅Sb₀.₂₅O₃/LaAl₀.₅Sc₀.₅O₃ on KTa₀.₇₅Sb₀.₂₅O₃(001)", "structure": "perovskite", "substrate": "KTa₀.₇₅Sb₀.₂₅O₃", "face": "(001)", "method": {"program": "dft", "version": "0.2.0 for most permittivities and relaxations of superlattices", "settings": "PAW at 520 eV. Each layer is relaxed in r²SCAN as a strained bulk crystal. Its band edges are those of a dielectric-dependent hybrid, which is PBE0 with its share of exact exchange set once to the inverse of the layer's electronic permittivity in r²SCAN. r²SCAN adds the shifts from a finer k-mesh and from spin–orbit coupling. The potentials at the atoms of an r²SCAN superlattice line up the two layers, whose middles are held while the interfaces relax, and the barriers are the mean of its two interfaces'."}, "check_against_measurements": {"summary": "The barrier for holes was compared with five measured junctions (Schafranek et al., 2011; Treske et al., 2015; Baniecki et al., 2017; Kim et al., 2019; Hoffmann et al., 2026), which are too few for a verdict. Two of the five are photoemission values that their authors think 0.3 and 0.4 eV too small, and two more junctions were left out since laboratories disagree. Its mean error was 0.58 eV in a value, more than the measured values' mean size of 0.34 eV, and 0.43 eV in a change between two junctions, which beats predicting no change (0.73 eV) only through one of the five. Two barriers calculated as 1.1 eV were measured as 0.16 and 0.30 eV, and one calculated as −0.54 eV as 0.15 eV. HSE06, which hadn't been chosen beforehand, did better on the same five, with 0.37 eV in a value and 0.16 eV in a change. The barrier for electrons did worse than predicting no change, with a mean error of 1.2 eV on six junctions, whose values were derived from valence offsets and gaps, or from tunnelling fits that their authors call underestimates (Kim et al., 2017 and 2019; Cho et al., 2021). Alloys and the gaps are unchecked.", "properties": {"barrier for holes": {"bar": "missed, with too few cases, an error in a change of 0.43 eV, against a bar of 0.35 and 0.73 for predicting no change, and an error in a value of 0.58 eV, against a bar of 0.17", "least_change_taken_as_resolved": "0.75 eV"}}, "failed": {"barrier for electrons": "an error in a change of 0.83 eV, against a bar of 0.13 and 0.27 for predicting no change"}}, "warnings": "An alloy is one small ordered cell, the interfaces are undoped, and the atoms don't vibrate. Whether a layer could be grown, or would relax its strain, separate or take another structure, is untested. Each bulk layer keeps a centre of inversion, so a ferroelectric is calculated unpolarised. The superlattice's free planes can polarise. In five junctions with a titanate, barring their moves in the plane changed the r²SCAN line-up by up to 0.05 eV. Relaxed in the DFT code's r²SCAN, eleven alloys' lattice constants lay from 0.1% below to 0.8% above the interpolated ones, so an alloy's strains can be out by that much. Two B cations in equal amounts are in rock-salt order, whose gap may be far from a random alloy's. The layers share an AO plane at one interface and a BO₂ plane at the other, and the barriers are the mean of the two. Those planes leave no charge even where the cations' valences differ, so any electron gas is left out.", "definitions": "The barrier for electrons is the second layer's conduction edge less the first's, and that for holes is the first's valence edge less the second's. Of the four methods, the last is the result, and the only one that the check against measurements speaks of. The substrate only sets the lattice in the plane. Strain is positive under tension, against a lattice that in an alloy is interpolated linearly between calculated ones.", "barriers_from_the_first_layer_into_the_second_eV": {"r²SCAN": {"electrons": 2.359, "holes": -0.34}, "HSE06": {"electrons": 2.419, "holes": -0.327}, "dielectric-dependent hybrid": {"electrons": 2.412, "holes": -0.335}, "that hybrid with spin–orbit coupling": {"electrons": 2.46, "holes": -0.342}}, "calculated_alignment": "staggered (type II)", "layers": [{"material": "KTa₀.₇₅Sb₀.₂₅O₃", "is_an_ordered_model_of_an_alloy": true, "strains_along_the_cell_vectors_in_the_plane_percent": [0.0, 0.0], "principal_strains_in_the_plane_percent": [0.0, 0.0], "strain_along_the_growth_percent": -0.05, "mean_bonds_A": {"Ta–O": 1.991, "Sb–O": 1.992}, "mean_B_O_B_angles_degrees": {"in the plane": 180.0, "across the plane": 180.0}, "electronic_permittivity_r2scan": 4.53, "share_of_exact_exchange": 0.221, "orbitals_of_the_edges_r2scan": {"valence": {"O 2p": 1.0}, "conduction": {"Ta 5d": 1.0}}, "gap_eV": {"r²SCAN": 2.707, "HSE06": 3.668, "dielectric-dependent hybrid": 4.161, "that hybrid with spin–orbit coupling": 4.124}, "structure_before_relaxing_A": {"symbols": ["O", "O", "O", "O", "O", "O", "O", "O", "O", "O", "O", "O", "Ta", "Ta", "Ta", "Sb", "K", "K", "K", "K"], "cell": [[5.634, 0.0, 0.0], [0.0, 5.634, 0.0], [0.0, 0.0, 7.967]], "positions": [[1.26765, 1.54935, -0.199192], [4.08465, 1.26765, 0.199192], [1.54935, 4.36635, -0.199192], [4.36635, 4.08465, 0.199192], [0.281676, 0.0, 1.99175], [2.535324, 2.817, 1.99175], [1.26765, 1.54935, 4.182692], [4.08465, 1.26765, 3.784308], [1.54935, 4.36635, 4.182692], [4.36635, 4.08465, 3.784308], [-0.281676, 0.0, 5.97525], [3.098676, 2.817, 5.97525], [0.0, 0.0, 0.0], [2.817, 2.817, 0.0], [0.0, 0.0, 3.9835], [2.817, 2.817, 3.9835], [2.817, 0.0, 1.99175], [0.0, 2.817, 1.99175], [2.817, 0.0, 5.97525], [0.0, 2.817, 5.97525]]}, "structure_after_relaxing_A": {"symbols": ["O", "O", "O", "O", "O", "O", "O", "O", "O", "O", "O", "O", "Ta", "Ta", "Ta", "Sb", "K", "K", "K", "K"], "cell": [[5.634, 0.0, 0.0], [0.0, 5.634, 0.0], [0.000251, 0.000479, 7.963055]], "positions": [[1.408813, 1.409122, 7.963027], [4.2254, 1.408606, 3.8e-05], [1.408851, 4.225873, 7.963017], [4.225438, 4.225358, 2.8e-05], [8.2e-05, 6.5e-05, 1.990797], [2.81701, 2.817059, 1.989748], [1.408006, 1.408068, 3.981541], [4.226302, 1.408123, 3.98153], [1.407949, 4.226356, 3.981525], [4.226245, 4.226411, 3.981514], [5.634169, 0.000414, 5.972259], [2.817241, 2.81742, 5.973307], [0.0, 0.0, 0.0], [2.817, 2.817, 0.0], [0.000125, 0.00024, 3.981528], [2.817125, 2.81724, 3.981528], [2.817045, 8.1e-05, 1.988416], [3.1e-05, 2.817086, 1.988446], [2.817206, 0.000398, 5.974639], [0.00022, 2.817394, 5.974609]]}}, {"material": "LaAl₀.₅Sc₀.₅O₃", "is_an_ordered_model_of_an_alloy": true, "strains_along_the_cell_vectors_in_the_plane_percent": [1.55, 1.55], "principal_strains_in_the_plane_percent": [1.55, 1.55], "strain_along_the_growth_percent": -1.11, "mean_bonds_A": {"Al–O": 1.935, "Sc–O": 2.095}, "mean_B_O_B_angles_degrees": {"in the plane": 158.4, "across the plane": 154.5}, "electronic_permittivity_r2scan": 4.54, "share_of_exact_exchange": 0.22, "orbitals_of_the_edges_r2scan": {"valence": {"O 2p": 0.954, "La 5p": 0.02, "La 5d": 0.019}, "conduction": {"O 2p": 0.029, "Sc 3d": 0.368, "La 5d": 0.066, "La 4f": 0.533}}, "gap_eV": {"r²SCAN": 4.727, "HSE06": 5.76, "dielectric-dependent hybrid": 6.237, "that hybrid with spin–orbit coupling": 6.241}, "structure_before_relaxing_A": {"symbols": ["O", "O", "O", "O", "O", "O", "O", "O", "O", "O", "O", "O", "Al", "Sc", "Sc", "Al", "La", "La", "La", "La"], "cell": [[5.634, 0.0, 0.0], [0.0, 5.634, 0.0], [0.0, 0.0, 7.77392]], "positions": [[1.26765, 1.54935, -0.194349], [4.08465, 1.26765, 0.194349], [1.54935, 4.36635, -0.194349], [4.36635, 4.08465, 0.194349], [0.281698, 0.0, 1.94348], [2.535302, 2.817, 1.94348], [1.26765, 1.54935, 4.081309], [4.08465, 1.26765, 3.692611], [1.54935, 4.36635, 4.081309], [4.36635, 4.08465, 3.692611], [-0.281698, 0.0, 5.83044], [3.098698, 2.817, 5.83044], [0.0, 0.0, 0.0], [2.817, 2.817, 0.0], [0.0, 0.0, 3.88696], [2.817, 2.817, 3.88696], [2.817, 0.0, 1.94348], [0.0, 2.817, 1.94348], [2.817, 0.0, 5.83044], [0.0, 2.817, 5.83044]]}, "structure_after_relaxing_A": {"symbols": ["O", "O", "O", "O", "O", "O", "O", "O", "O", "O", "O", "O", "Al", "Sc", "Sc", "Al", "La", "La", "La", "La"], "cell": [[5.634, 0.0, 0.0], [0.0, 5.634, 0.0], [0.017433, 0.0, 7.759164]], "positions": [[1.214873, 1.513837, 7.442323], [4.139107, 1.20371, 0.30987], [1.512327, 4.43029, 7.449294], [4.43656, 4.120163, 0.316842], [0.434742, 0.081548, 1.851308], [2.390974, 2.898548, 2.028274], [1.330823, 1.61329, 4.189452], [4.023156, 1.303163, 3.56274], [1.628277, 4.330837, 4.196424], [4.32061, 4.02071, 3.569712], [5.216691, -0.081548, 5.907857], [3.260459, 2.735452, 5.73089], [-0.0, 0.0, -0.0], [2.817, 2.817, 0.0], [0.008717, 0.0, 3.879582], [2.825717, 2.817, 3.879582], [2.85276, -0.146256, 1.945155], [-0.027043, 2.670744, 1.934427], [2.798673, 0.146256, 5.814009], [0.044477, 2.963256, 5.824737]]}}], "superlattice": {"thicknesses_A": {"KTa₀.₇₅Sb₀.₂₅O₃": 21.9, "LaAl₀.₅Sc₀.₅O₃": 25.2}, "atoms_held": [1, 3, 6, 8, 11, 14, 17, 20, 23, 26, 29, 31, 34, 36, 39, 42, 45, 48, 51, 53, 56, 59, 63, 66, 70, 73, 76, 79, 82, 85, 89, 92, 95, 98, 102, 105, 108, 111, 115, 118], "structure_before_relaxing_A": {"symbols": ["O", "O", "O", "O", "O", "O", "O", "O", "O", "O", "O", "O", "O", "O", "O", "O", "O", "O", "O", "O", "O", "O", "O", "O", "O", "O", "O", "O", "O", "O", "O", "O", "O", "Ta", "Ta", "Ta", "Ta", "Ta", "Ta", "Ta", "Ta", "Sb", "Sb", "Sb", "K", "K", "K", "K", "K", "K", "K", "K", "K", "K", "K", "O", "O", "O", "O", "O", "O", "O", "O", "O", "O", "O", "O", "O", "O", "O", "O", "O", "O", "O", "O", "O", "O", "O", "O", "O", "O", "O", "O", "O", "O", "O", "O", "O", "O", "O", "O", "O", "O", "O", "Al", "Al", "Al", "Sc", "Sc", "Sc", "Sc", "Sc", "Sc", "Sc", "Al", "Al", "Al", "La", "La", "La", "La", "La", "La", "La", "La", "La", "La", "La", "La", "La"], "cell": [[5.634, 0.0, 0.0], [0.0, 5.634, 0.0], [0.057347, 0.001317, 47.115684]], "positions": [[1.46591, 1.40996, 47.115656], [1.408813, 1.409122, 7.963027], [1.409064, 1.409601, 15.926082], [4.225651, 1.409085, 7.963093], [4.225902, 1.409564, 15.926148], [1.465948, 4.226711, 47.115646], [1.408851, 4.225873, 7.963017], [1.409102, 4.226352, 15.926072], [4.225689, 4.225837, 7.963083], [4.22594, 4.226316, 15.926138], [5.634082, 6.5e-05, 1.990797], [5.634333, 0.000544, 9.953852], [5.634584, 0.001023, 17.916907], [2.81701, 2.817059, 1.989748], [2.817261, 2.817538, 9.952803], [2.817512, 2.818017, 17.915858], [1.408006, 1.408068, 3.981541], [1.408257, 1.408547, 11.944596], [1.408508, 1.409026, 19.907651], [4.226302, 1.408123, 3.98153], [4.226553, 1.408602, 11.944585], [4.226804, 1.409081, 19.90764], [1.407949, 4.226356, 3.981525], [1.4082, 4.226835, 11.94458], [1.408451, 4.227314, 19.907635], [4.226245, 4.226411, 3.981514], [4.226496, 4.22689, 11.944569], [4.226747, 4.227369, 19.907624], [5.634169, 0.000414, 5.972259], [5.63442, 0.000893, 13.935314], [2.817241, 2.81742, 5.973307], [2.817492, 2.817899, 13.936362], [2.817743, 2.818378, 21.899417], [0.0, -0.0, -0.0], [5.634251, 0.000479, 7.963055], [5.634502, 0.000958, 15.92611], [2.817251, 2.817479, 7.963055], [2.817502, 2.817958, 15.92611], [5.634125, 0.00024, 3.981528], [5.634376, 0.000719, 11.944583], [5.634627, 0.001198, 19.907638], [2.817125, 2.81724, 3.981528], [2.817376, 2.817719, 11.944583], [2.817627, 2.818198, 19.907638], [2.817045, 8.1e-05, 1.988416], [2.817296, 0.00056, 9.951471], [2.817547, 0.001039, 17.914526], [5.634031, 2.817086, 1.988446], [5.634282, 2.817565, 9.951501], [5.634533, 2.818044, 17.914556], [2.817206, 0.000398, 5.974639], [2.817457, 0.000877, 13.937694], [5.63422, 2.817394, 5.974609], [5.634471, 2.817873, 13.937664], [5.634722, 2.818352, 21.900719], [1.202488, 1.515154, 23.521351], [1.219921, 1.515154, 31.280515], [1.237354, 1.515154, 39.039679], [4.144155, 1.205027, 24.148062], [4.161588, 1.205027, 31.907226], [4.179021, 1.205027, 39.66639], [4.139107, 1.20371, 0.30987], [1.499942, 4.431607, 23.528322], [1.517375, 4.431607, 31.287486], [1.534808, 4.431607, 39.04665], [4.441608, 4.12148, 24.155034], [4.459041, 4.12148, 31.914198], [4.476474, 4.12148, 39.673362], [4.43656, 4.120163, 0.316842], [0.43979, 0.082865, 25.6895], [0.457223, 0.082865, 33.448664], [0.474656, 0.082865, 41.207828], [2.396022, 2.899865, 25.866466], [2.413455, 2.899865, 33.62563], [2.430888, 2.899865, 41.384794], [1.335871, 1.614607, 28.027644], [1.353304, 1.614607, 35.786808], [1.370737, 1.614607, 43.545972], [4.028204, 1.30448, 27.400932], [4.045637, 1.30448, 35.160096], [4.06307, 1.30448, 42.91926], [1.633325, 4.332154, 28.034616], [1.650758, 4.332154, 35.79378], [1.668191, 4.332154, 43.552944], [4.325658, 4.022027, 27.407904], [4.343091, 4.022027, 35.167068], [4.360524, 4.022027, 42.926232], [5.204306, 5.553769, 21.986885], [5.221739, 5.553769, 29.746049], [5.239172, 5.553769, 37.505213], [5.256605, 5.553769, 45.264377], [3.265507, 2.736769, 29.569082], [3.28294, 2.736769, 37.328246], [3.300373, 2.736769, 45.08741], [5.639048, 0.001317, 23.838192], [5.656481, 0.001317, 31.597356], [5.673914, 0.001317, 39.35652], [2.822048, 2.818317, 23.838192], [2.839481, 2.818317, 31.597356], [2.856914, 2.818317, 39.35652], [2.817, 2.817, -0.0], [5.647765, 0.001317, 27.717774], [5.665198, 0.001317, 35.476938], [5.682631, 0.001317, 43.236102], [2.830765, 2.818317, 27.717774], [2.848198, 2.818317, 35.476938], [2.865631, 2.818317, 43.236102], [2.857808, 5.489061, 25.783347], [2.875241, 5.489061, 33.542511], [2.892674, 5.489061, 41.301675], [5.612005, 2.672061, 25.772619], [5.629438, 2.672061, 33.531783], [5.646871, 2.672061, 41.290947], [2.786288, 0.147573, 21.893037], [2.803721, 0.147573, 29.652201], [2.821154, 0.147573, 37.411365], [2.838587, 0.147573, 45.170529], [0.049525, 2.964573, 29.662929], [0.066958, 2.964573, 37.422093], [0.084391, 2.964573, 45.181257]]}, "structure_after_relaxing_A": {"symbols": ["O", "O", "O", "O", "O", "O", "O", "O", "O", "O", "O", "O", "O", "O", "O", "O", "O", "O", "O", "O", "O", "O", "O", "O", "O", "O", "O", "O", "O", "O", "O", "O", "O", "Ta", "Ta", "Ta", "Ta", "Ta", "Ta", "Ta", "Ta", "Sb", "Sb", "Sb", "K", "K", "K", "K", "K", "K", "K", "K", "K", "K", "K", "O", "O", "O", "O", "O", "O", "O", "O", "O", "O", "O", "O", "O", "O", "O", "O", "O", "O", "O", "O", "O", "O", "O", "O", "O", "O", "O", "O", "O", "O", "O", "O", "O", "O", "O", "O", "O", "O", "O", "Al", "Al", "Al", "Sc", "Sc", "Sc", "Sc", "Sc", "Sc", "Sc", "Al", "Al", "Al", "La", "La", "La", "La", "La", "La", "La", "La", "La", "La", "La", "La", "La"], "cell": [[5.634, 0.0, 0.0], [0.0, 5.634, 0.0], [0.057347, 0.001317, 47.115684]], "positions": [[1.316, 1.473763, 46.748258], [1.408813, 1.409122, 7.963027], [1.411134, 1.409267, 15.906506], [4.225651, 1.409085, 7.963093], [4.224772, 1.409512, 15.938358], [1.517136, 4.388878, 46.734877], [1.408851, 4.225873, 7.963017], [1.411219, 4.220912, 15.911733], [4.225689, 4.225837, 7.963083], [4.225043, 4.220298, 15.942864], [5.742592, 0.010922, 1.998856], [5.634333, 0.000544, 9.953852], [5.689351, 0.003963, 17.910728], [2.71248, 2.830544, 2.071452], [2.817261, 2.817538, 9.952803], [2.759318, 2.803561, 17.915451], [1.396001, 1.40108, 4.057904], [1.408257, 1.408547, 11.944596], [1.466876, 1.350378, 20.032185], [4.230049, 1.40306, 3.987727], [4.226553, 1.408602, 11.944585], [4.229056, 1.38472, 19.847839], [1.39179, 4.236827, 4.059316], [1.4082, 4.226835, 11.94458], [1.453319, 4.255269, 20.005644], [4.229097, 4.240158, 3.988662], [4.226496, 4.22689, 11.944569], [4.221035, 4.241826, 19.81995], [5.615161, 0.003048, 5.9958], [5.63442, 0.000893, 13.935314], [2.832596, 2.819316, 5.985175], [2.817492, 2.817899, 13.936362], [2.983216, 2.854166, 21.790916], [-0.047787, 0.018257, 0.068204], [5.634251, 0.000479, 7.963055], [5.637893, -0.001033, 15.936646], [2.817251, 2.817479, 7.963055], [2.812902, 2.814621, 15.906264], [5.642107, 0.002621, 4.033555], [5.634376, 0.000719, 11.944583], [5.617532, -0.012467, 19.943994], [2.807228, 2.820317, 3.995593], [2.817376, 2.817719, 11.944583], [2.833472, 2.806476, 19.875514], [2.822307, -0.00081, 2.035818], [2.817296, 0.00056, 9.951471], [2.81473, -0.004645, 17.89589], [5.605912, 2.811857, 2.038399], [5.634282, 2.817565, 9.951501], [5.638049, 2.812436, 17.90673], [2.820474, 0.00206, 5.988533], [2.817457, 0.000877, 13.937694], [5.628289, 2.818673, 5.988781], [5.634471, 2.817873, 13.937664], [5.665022, 2.794302, 21.977883], [1.482496, 1.24468, 23.659094], [1.219921, 1.515154, 31.280515], [1.244143, 1.510869, 39.02615], [4.307681, 1.295386, 24.05589], [4.161588, 1.205027, 31.907226], [4.184637, 1.211859, 39.646733], [4.135517, 1.266003, 0.021673], [1.452572, 4.316387, 23.690954], [1.517375, 4.431607, 31.287486], [1.53013, 4.42474, 39.032441], [4.299907, 4.293343, 24.077228], [4.459041, 4.12148, 31.914198], [4.469499, 4.127718, 39.655784], [4.398556, 4.128564, 0.013509], [0.390083, 0.047006, 25.726686], [0.457223, 0.082865, 33.448664], [0.474182, 0.080947, 41.157634], [2.443766, 2.861759, 25.877123], [2.413455, 2.899865, 33.62563], [2.434411, 2.903844, 41.354262], [1.315797, 1.644917, 28.016624], [1.353304, 1.614607, 35.786808], [1.348067, 1.624452, 43.47682], [4.00625, 1.276111, 27.429787], [4.045637, 1.30448, 35.160096], [4.048311, 1.291767, 42.888289], [1.680536, 4.364554, 28.010408], [1.650758, 4.332154, 35.79378], [1.675332, 4.348224, 43.485282], [4.379928, 3.975163, 27.40706], [4.343091, 4.022027, 35.167068], [4.373341, 4.003519, 42.904886], [5.442535, 5.603663, 21.870191], [5.224926, 5.545204, 29.751217], [5.239172, 5.553769, 37.505213], [5.302027, 5.596937, 45.144441], [3.262695, 2.742102, 29.572853], [3.28294, 2.736769, 37.328246], [3.246207, 2.730919, 45.040549], [5.701537, -0.029196, 23.873664], [5.656481, 0.001317, 31.597356], [5.67307, 0.00169, 39.330067], [2.82774, 2.777092, 23.866528], [2.839481, 2.818317, 31.597356], [2.857591, 2.818256, 39.337699], [2.809036, 2.853064, 0.048044], [5.642717, 0.015247, 27.723982], [5.665198, 0.001317, 35.476938], [5.696693, -0.008044, 43.149452], [2.850307, 2.818904, 27.722102], [2.848198, 2.818317, 35.476938], [2.845665, 2.822528, 43.200498], [2.832549, 5.52675, 25.786956], [2.875241, 5.489061, 33.542511], [2.892799, 5.48655, 41.263064], [5.637106, 2.732458, 25.725602], [5.629438, 2.672061, 33.531783], [5.649733, 2.670692, 41.255152], [2.829373, -0.04861, 22.137253], [2.804948, 0.155971, 29.654676], [2.821154, 0.147573, 37.411365], [2.852052, 0.165455, 45.102606], [0.052522, 2.974667, 29.651649], [0.066958, 2.964573, 37.422093], [0.019535, 2.9287, 45.115019]]}}, "run_times": ["r²SCAN relaxation of a strained layer in the DFT code, 4 runs (20 atoms): 26 to 99 s each on 16 vCPUs (AMD EPYC, Intel Xeon).", "r²SCAN bands and permittivity of a strained layer in the DFT code (20 atoms): 357 s on 16 vCPUs (AMD EPYC).", "r²SCAN, HSE06, dielectric-dependent hybrid and spin–orbit levels of a strained layer in the DFT code, 2 runs (20 atoms): 110 to 132 s each on 16 vCPUs (AMD EPYC).", "r²SCAN bands and permittivity of a strained layer in the DFT code (20 atoms): 177 s on 16 vCPUs (Intel Xeon).", "r²SCAN relaxation of the superlattice (120 atoms): 460 s on 16 vCPUs (Intel Xeon)."]}